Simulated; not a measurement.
{"formula": "Ni2FeO2(BO3)", "space_group": "Pbam", "property": "electronic permittivity and Born charges", "method": {"name": "HSE06 perturbation theory, with the ions held, on the structure from r²SCAN+U (U = 2.4 eV on Ni and 2.5 eV on Fe), in its magnetic order", "program": "dft", "known_error": "In our tests of HSE06 on 15 magnetic insulators, beside four in which it gave no value or didn't finish, the electronic permittivity was typically 6% from the measured one, and no crystal's mean error was much over 10%, except in two compounds of Eu, whose values were 20 and 51% too high."}, "notes": ["The indices and the reflectance, at normal incidence, hold well below the gap and above the vibrations, and the polarisability is by Clausius and Mossotti's relation. A single permittivity is a mean over directions, and the single index and the reflectance follow from the mean electronic permittivity. The principal indices are listed lowest first, and the birefringence is their spread.", "Tensors have x along a and y in the plane of a and b, and a Born tensor is that of the atom at its site's listed position, with a row for each direction of the field. An element's sites are numbered in the structure's order.", "The structure's stability wasn't tested in HSE06.", "The remaining notes are on the crystal's structure and ground state.", "In our tests on oxides, the gap in r²SCAN with a U missed measured ones by 0.5 eV on average, and was about as often too wide as too narrow.", "r²SCAN+U can choose the wrong magnetic order, or give one to a crystal that really has none."], "caution": "Some of these results are doubtful; see the notes after them.", "values": {"electronic_permittivity": 4.4, "refractive_index": 2.1, "principal_refractive_indices": [2.039, 2.123, 2.127], "birefringence": 0.088, "reflectance_below_the_gap": 0.125, "electronic_polarisability_Å3_per_formula_unit": 10.8, "electronic_permittivity_tensor": [[4.51, 0, 0], [0, 4.16, 0], [0, 0, 4.52]], "born_charges_e": [{"site": "Ni1", "mean": 2.01, "tensor": [[2.41, -0.41, 0], [-0.03, 1.7, 0], [0, 0, 1.93]]}, {"site": "Ni2", "mean": 2.15, "tensor": [[1.96, -0.02, 0], [-0.03, 2.25, 0], [0, 0, 2.24]]}, {"site": "Ni3", "mean": 2.15, "tensor": [[2.3, 0.17, 0], [0.08, 2.11, 0], [0, 0, 2.05]]}, {"site": "Fe", "mean": 3.73, "tensor": [[3.41, -0.16, 0], [-0.35, 3.1, 0], [0, 0, 4.68]]}, {"site": "B", "mean": 2.38, "tensor": [[3.08, -0.09, 0], [0.1, 3.35, 0], [0, 0, 0.71]]}, {"site": "O1", "mean": -2.16, "tensor": [[-2.08, -0.06, 0], [-0.17, -1.85, 0], [0, 0, -2.56]]}, {"site": "O2", "mean": -2.28, "tensor": [[-2.22, 0.21, 0], [0.23, -1.7, 0], [0, 0, -2.93]]}, {"site": "O3", "mean": -1.9, "tensor": [[-2.77, -0.04, 0], [0.06, -1.64, 0], [0, 0, -1.3]]}, {"site": "O4", "mean": -2.02, "tensor": [[-1.97, 0.57, 0], [0.34, -2.69, 0], [0, 0, -1.4]]}, {"site": "O5", "mean": -1.98, "tensor": [[-1.94, -0.36, 0], [-0.47, -2.65, 0], [0, 0, -1.35]]}]}, "structure": {"cell": {"a": 9.234, "b": 12.253, "c": 3.001}, "sites": [["Ni", "2a", 0, 0, 0], ["Ni", "2d", 0, 0.5, 0.5], ["Ni", "4g", -0.0004, 0.2827, 0], ["Fe", "4h", 0.2385, 0.8857, 0.5], ["B", "4h", 0.2264, 0.14, 0.5], ["O", "4g", 0.1063, 0.8558, 0], ["O", "4g", 0.1168, 0.4235, 0], ["O", "4h", 0.1247, 0.641, 0.5], ["O", "4h", 0.1513, 0.2376, 0.5], ["O", "4h", 0.1502, 0.0426, 0.5]], "relaxed_in": "r²SCAN+U (U = 2.4 eV on Ni and 2.5 eV on Fe)", "starting_structure": "a measured one from the Crystallography Open Database"}, "ground_state": {"method": "r²SCAN+U", "program": "dft", "energy_above_hull_meV_per_atom": 0, "magnetic_order": "ferrimagnetic"}, "notes_on_the_results": {"notes": ["The field's k-mesh was a little too coarse. So HSE06's response is corrected by half of the change that PBEsol+U shows from that mesh to a converged one, since HSE06's electronic permittivity changed by about that share in our tests. Uncorrected, the mean electronic permittivity is 4.37."]}, "run_times": {"this_property": ["HSE06 single point (36 atoms, 12 k-points, spin-polarised): 50 s on 16 vCPUs (AMD EPYC).", "HSE06 DFPT permittivity and Born charges with their ground state (36 atoms, 12 k-points, spin-polarised): 50 min on 32 vCPUs (AMD EPYC).", "PBEsol+U single point (36 atoms, 28 k-points, spin-polarised): 37 s on 4 vCPUs (AMD EPYC).", "PBEsol+U single point (36 atoms, 108 k-points, spin-polarised): 27 s on 16 vCPUs (AMD EPYC).", "PBEsol+U single point with band energies, 2 runs (36 atoms, 108 k-points, spin-polarised): 27 s (bands at 16 k-points) and 42 s (bands at 66 k-points) on 16 vCPUs (AMD EPYC).", "PBEsol+U DFPT permittivity and Born charges with their ground state (36 atoms, 12 k-points, spin-polarised): 4.1 min on 16 vCPUs (AMD EPYC).", "PBEsol+U DFPT permittivity and Born charges with their ground state (36 atoms, 60 k-points, 192-point k-mesh for the field's response in a reduced basis, spin-polarised): 8.7 min on 32 vCPUs (AMD EPYC).", "Together these used 33 vCPU-hours."]}}